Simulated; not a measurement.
{"material": "amorphous SiO₂/largely crystalline HfO₂ with an oxide layer of 50% Ge and 50% Ho", "family": "dipole layers between amorphous silica and largely crystalline hafnia", "design": {"dopant": "Ho", "codopant": "Ge", "share": 50}, "added_cations_1e14_per_cm2": {"Ge": 3.63, "Ho": 3.63}, "method": "Learned potentials made this structure. NEP89 quenched the two films, and PET-MAD relaxed them, and then, with every mass set to 25 u, melted the middle of the stack at 5000 K, held it at 3200 K for 4.5 ps, cooled it to 1400 K in 9 ps and then to 100 K, and relaxed it. r²SCAN in our DFT code at 500 eV (PAW, Γ point, dipole correction) then relaxed it for up to 12 steps, towards 0.12 eV/Å. Atoms tagged 0 stayed where the potentials put them, and those tagged 2 moved as one body. The undoped stacks' and crystalline oxides' values were calculated beforehand in our DFT code, with the same PAW files. A threshold shift is the vacuum step of a blank, which is the same stack with a layer of HfO₂, less this stack's. The learned potential is poor for open 4f shells, so it melted Y in place of Ho, and only the DFT relaxation tells the two apart. There Ho is trivalent, with its 4f electrons held in the core, so their levels are left out of the gap.", "check_against_measurements": "This method missed its check: for six elements, differences between mean shifts were 0.32 V off, where 0.25 was allowed and predicting no change gives 0.44. That supports a large change's direction, and not its size. The other quantities are unchecked. No measured shift was compared for Ge. No measured shift was compared for Ho.", "limits": "There is no silicon channel, gate metal or fixed charge, and the layer was put at the interface by hand. The potentials have no explicit long-range electrostatics. PET-MAD's energies favour large dipoles more than r²SCAN's do, so it probably exaggerates differences between layers. The slab's free faces can set its gap. The melt's height is fixed by an assumed volume for each oxide, which the added thickness mostly repeats.", "note": "This is one small glass. Its step scatters from glass to glass by 0.6 to 1.2 V, depending on the layer, so only the mean of many is a prediction. A state's shares are as our DFT code divides it among the atoms, and another division would give other shares.", "caution": "Some of these results are doubtful; see the notes after them.", "zero_of_the_shifts": "The blank only adds HfO₂ to HfO₂, which should shift nothing, yet its vacuum step lies 0.26 ± 0.05 V from that of the stack with no layer, for an unknown cause. So the zero of these shifts is unsure by about that much, and those from the blank were mostly more negative than the measured ones. This layer's mean shift is negative from the blank and positive from the stack with no layer, so the calculation doesn't show which way it moves a threshold.", "threshold_shift_of_all_cells_V": {"mean": -0.225, "standard_error": 0.069, "cells": 126, "mean_from_the_stack_with_no_layer": 0.033}, "r2SCAN": {"vacuum_step_hafnia_less_silica_eV": -0.69, "slab_gap_eV": 4.089, "highest_filled_state_shares": {"Si": 0.0, "O": 0.95, "Hf": 0.04, "Ge": 0.0, "Ho": 0.0}, "lowest_empty_state_shares": {"Si": 0.0, "O": 0.41, "Hf": 0.56, "Ge": 0.0, "Ho": 0.02}, "threshold_shift_V": -1.615, "largest_force_left_eV_per_angstrom": 0.103, "dopants": {"Ge": {"effective_coordination_number": 4.09, "oxygen_bond_angstrom": 1.763, "share_of_its_oxygens_on_Si": 0.53, "share_of_its_oxygens_on_Hf": 0.29}, "Ho": {"effective_coordination_number": 5.34, "oxygen_bond_angstrom": 2.269, "share_of_its_oxygens_on_Si": 0.55, "share_of_its_oxygens_on_Hf": 0.59}}, "Si_O_Si_bridges": 39, "oxygens_on_one_Si": 18, "O_O_bonds": 0}, "structure_from_the_learned_potentials": {"cell_angstrom": [10.5, 10.5, 29.0], "elements": "Si O Si Si Si O O Si O O Si O O O O O Si O Si O O O O Si O Si Si O O O O Si O O O Si Si Si O O O Si Si Si Si O Si O O O O O O Si O O Si O O O O O O O O O Si O O Si O O Hf Hf O O O O Hf O Hf O O O O O O O Hf O O O O Hf Hf O O O Hf Hf O O Hf Hf O O O Hf O O O O O O O Hf Hf O Hf O O O O O O O O Hf O Hf O Hf Hf O O Hf O Hf O Hf O Hf Hf O O Ge Ho Ge O Ho O O O O Ho Ho O O Ge Ge O O O O O O", "tags": "0001010000011000011101010110001101000011101101101010110000110100111010112122212111221112112122221221222122112211222122111122111212112112212211111111111111111111111111", "positions_angstrom": [[4.517, 4.554, 6.112], [3.075, 4.313, 6.806], [4.161, 9.939, 6.13], [7.574, 6.783, 11.743], [8.043, 7.101, 6.195], [4.012, 1.206, 10.177], [4.951, 3.144, 5.456], [3.866, 0.668, 8.61], [1.1, 3.578, 8.472], [8.564, 9.489, 8.561], [5.426, 1.963, 6.473], [8.382, 10.15, 11.025], [3.424, 7.764, 13.932], [9.339, 2.092, 8.201], [1.422, 2.11, 6.365], [8.844, 5.83, 5.599], [1.598, 0.598, 6.946], [7.157, 7.641, 13.024], [3.718, 2.585, 11.038], [7.609, 7.715, 10.419], [9.036, 8.365, 6.257], [4.772, 3.777, 10.632], [6.899, 2.22, 7.038], [0.119, 6.792, 14.667], [2.257, 0.732, 8.424], [5.268, 5.275, 10.924], [8.732, 8.884, 10.1], [7.51, 6.721, 7.693], [4.508, 1.939, 7.827], [8.569, 0.456, 6.304], [0.922, 5.687, 11.113], [10.481, 6.885, 11.697], [5.689, 4.797, 7.219], [4.281, 0.957, 14.835], [2.621, 10.382, 5.91], [6.006, 6.187, 7.992], [9.541, 4.578, 6.314], [8.461, 1.982, 6.819], [4.331, 6.107, 11.956], [5.544, 6.046, 9.533], [8.088, 10.063, 13.831], [9.264, 9.726, 7.094], [4.339, 2.43, 14.163], [3.67, 6.244, 13.44], [1.624, 3.633, 6.919], [2.218, 3.246, 10.926], [6.881, 8.916, 13.996], [5.227, 0.574, 5.658], [6.74, 5.371, 11.681], [0.638, 4.596, 6.055], [0.318, 3.573, 12.741], [5.017, 7.252, 7.271], [10.125, 8.095, 10.624], [1.067, 0.301, 13.81], [9.304, 4.631, 7.948], [4.519, 5.859, 5.121], [5.155, 7.275, 5.644], [0.322, 10.137, 7.138], [9.042, 6.118, 12.013], [2.472, 10.193, 13.235], [6.736, 7.377, 5.26], [3.293, 3.3, 15.049], [4.384, 8.617, 5.223], [4.37, 9.854, 7.769], [0.448, 7.428, 13.165], [10.013, 3.586, 10.414], [0.842, 4.036, 11.286], [8.979, 3.137, 5.798], [10.479, 0.354, 12.629], [10.008, 3.449, 8.833], [3.972, 2.27, 12.596], [1.398, 6.636, 15.746], [3.728, 2.918, 22.358], [2.529, 5.944, 19.852], [8.971, 1.508, 21.873], [3.73, 1.546, 23.833], [1.981, 4.036, 22.056], [5.295, 9.122, 18.895], [0.229, 2.922, 22.354], [0.438, 5.415, 19.498], [5.418, 0.306, 19.845], [2.659, 2.281, 17.944], [5.476, 1.508, 21.872], [3.726, 6.806, 23.804], [9.436, 7.591, 15.414], [0.244, 8.202, 20.211], [3.516, 9.367, 15.91], [1.983, 9.293, 22.044], [4.229, 3.512, 18.496], [7.705, 3.238, 20.244], [7.228, 4.367, 23.877], [0.245, 2.735, 20.2], [3.725, 4.364, 23.879], [0.231, 8.176, 22.325], [5.476, 5.514, 23.442], [8.977, 4.033, 22.062], [7.279, 8.15, 20.306], [3.734, 9.602, 23.863], [8.981, 0.252, 23.45], [8.942, 9.158, 19.691], [5.476, 4.034, 22.067], [0.23, 4.367, 23.871], [7.231, 8.173, 22.329], [1.989, 9.038, 19.535], [0.228, 6.806, 23.796], [5.474, 6.761, 21.85], [3.376, 2.924, 20.284], [8.831, 4.915, 19.509], [5.486, 9.291, 22.047], [1.98, 6.766, 21.846], [8.64, 8.576, 17.816], [0.613, 3.689, 16.481], [7.226, 1.548, 23.834], [0.232, 9.604, 23.863], [0.23, 1.547, 23.824], [9.0, 1.749, 19.58], [3.732, 8.174, 22.326], [7.226, 6.807, 23.805], [7.682, 6.887, 16.835], [2.611, 4.896, 18.003], [8.925, 3.379, 18.172], [5.778, 3.281, 14.239], [8.972, 6.763, 21.847], [7.235, 9.603, 23.868], [5.359, 4.105, 16.974], [1.741, 10.338, 18.123], [9.309, 5.801, 17.531], [1.98, 5.514, 23.435], [4.626, 5.847, 14.767], [7.226, 2.92, 22.36], [4.448, 5.387, 19.611], [5.633, 7.199, 19.435], [8.978, 5.514, 23.437], [8.153, 2.147, 12.431], [5.619, 6.993, 17.351], [5.483, 0.252, 23.451], [1.984, 1.51, 21.871], [1.381, 3.838, 14.465], [8.981, 9.291, 22.045], [1.984, 0.252, 23.449], [5.3, 1.789, 18.65], [1.916, 1.563, 19.677], [0.784, 5.578, 17.455], [10.368, 0.192, 19.836], [8.839, 2.714, 15.129], [8.747, 0.569, 12.458], [3.605, 7.294, 16.394], [5.758, 4.621, 15.413], [3.561, 7.768, 20.236], [2.483, 0.846, 16.347], [2.404, 5.267, 13.478], [7.607, 0.268, 19.727], [7.324, 5.406, 15.337], [3.319, 0.072, 20.144], [8.517, 4.0, 13.463], [9.138, 9.757, 15.992], [0.632, 10.028, 15.173], [7.052, 8.55, 15.553], [9.569, 2.747, 16.661], [3.855, 9.62, 14.177], [9.538, 1.12, 17.349], [5.468, 9.512, 13.5], [7.321, 6.022, 18.93], [1.344, 1.776, 14.474], [2.077, 7.329, 18.298], [10.206, 5.229, 14.5]]}, "structure_after_r2SCAN": {"cell_angstrom": [10.5, 10.5, 29.0], "elements": "Si O Si Si Si O O Si O O Si O O O O O Si O Si O O O O Si O Si Si O O O O Si O O O Si Si Si O O O Si Si Si Si O Si O O O O O O Si O O Si O O O O O O O O O Si O O Si O O Hf Hf O O O O Hf O Hf O O O O O O O Hf O O O O Hf Hf O O O Hf Hf O O Hf Hf O O O Hf O O O O O O O Hf Hf O Hf O O O O O O O O Hf O Hf O Hf Hf O O Hf O Hf O Hf O Hf Hf O O Ge Ho Ge O Ho O O O O Ho Ho O O Ge Ge O O O O O O", "tags": "0001010000011000011101010110001101000011101101101010110000110100111010112122212111221112112122221221222122112211222122111122111212112112212211111111111111111111111111", "positions_angstrom": [[4.517, 4.554, 6.112], [3.075, 4.313, 6.806], [4.161, 9.939, 6.13], [7.68, 6.726, 11.696], [8.043, 7.101, 6.195], [4.053, 1.165, 10.166], [4.951, 3.144, 5.456], [3.866, 0.668, 8.61], [1.1, 3.578, 8.472], [8.564, 9.489, 8.561], [5.426, 1.963, 6.473], [8.433, 10.085, 11.018], [3.528, 7.71, 13.871], [9.339, 2.092, 8.201], [1.422, 2.11, 6.365], [8.844, 5.83, 5.599], [1.598, 0.598, 6.946], [7.331, 7.599, 12.982], [3.782, 2.563, 10.998], [7.671, 7.658, 10.374], [9.036, 8.365, 6.257], [4.87, 3.726, 10.603], [6.899, 2.22, 7.038], [0.24, 6.739, 14.559], [2.257, 0.732, 8.424], [5.357, 5.226, 10.903], [8.776, 8.84, 10.073], [7.51, 6.721, 7.693], [4.508, 1.939, 7.827], [8.569, 0.456, 6.304], [1.021, 5.651, 11.014], [10.573, 6.842, 11.602], [5.689, 4.797, 7.219], [4.413, 0.885, 14.727], [2.621, 10.382, 5.91], [6.006, 6.187, 7.992], [9.541, 4.578, 6.314], [8.461, 1.982, 6.819], [4.434, 6.073, 11.915], [5.575, 6.029, 9.525], [8.195, 10.053, 13.785], [9.264, 9.726, 7.094], [4.449, 2.372, 14.096], [3.764, 6.189, 13.391], [1.624, 3.633, 6.919], [2.297, 3.227, 10.825], [7.008, 8.881, 13.926], [5.227, 0.574, 5.658], [6.837, 5.321, 11.633], [0.638, 4.596, 6.055], [0.43, 3.518, 12.67], [5.017, 7.252, 7.271], [10.186, 8.049, 10.536], [1.179, 0.228, 13.699], [9.304, 4.631, 7.948], [4.519, 5.859, 5.121], [5.155, 7.275, 5.644], [0.322, 10.137, 7.138], [9.15, 6.052, 11.922], [2.592, 10.125, 13.139], [6.736, 7.377, 5.26], [3.402, 3.217, 15.005], [4.384, 8.617, 5.223], [4.37, 9.854, 7.769], [0.561, 7.382, 13.058], [10.045, 3.576, 10.408], [0.926, 4.008, 11.222], [8.979, 3.137, 5.798], [10.583, 0.29, 12.522], [10.008, 3.449, 8.833], [3.996, 2.25, 12.55], [1.523, 6.592, 15.622], [3.888, 2.854, 22.202], [2.687, 5.864, 19.72], [9.131, 1.443, 21.717], [3.89, 1.481, 23.677], [2.141, 3.972, 21.9], [5.462, 9.057, 18.742], [0.389, 2.857, 22.198], [0.578, 5.354, 19.364], [5.57, 0.24, 19.697], [2.803, 2.198, 17.79], [5.637, 1.443, 21.716], [3.886, 6.741, 23.648], [9.557, 7.548, 15.292], [0.385, 8.137, 20.058], [3.643, 9.312, 15.821], [2.143, 9.228, 21.888], [4.357, 3.434, 18.339], [7.853, 3.181, 20.095], [7.389, 4.302, 23.721], [0.4, 2.681, 20.049], [3.885, 4.299, 23.723], [0.392, 8.111, 22.169], [5.637, 5.45, 23.286], [9.137, 3.969, 21.906], [7.439, 8.093, 20.154], [3.894, 9.538, 23.707], [9.141, 0.187, 23.294], [9.094, 9.098, 19.554], [5.636, 3.969, 21.911], [0.391, 4.302, 23.715], [7.391, 8.108, 22.173], [2.131, 8.973, 19.389], [0.388, 6.741, 23.64], [5.634, 6.696, 21.694], [3.52, 2.872, 20.129], [8.976, 4.858, 19.362], [5.646, 9.226, 21.892], [2.141, 6.701, 21.69], [8.8, 8.505, 17.682], [0.746, 3.627, 16.374], [7.386, 1.484, 23.678], [0.393, 9.539, 23.707], [0.39, 1.483, 23.668], [9.157, 1.689, 19.441], [3.893, 8.109, 22.17], [7.386, 6.742, 23.649], [7.826, 6.831, 16.718], [2.741, 4.814, 17.871], [9.047, 3.312, 18.029], [5.872, 3.235, 14.127], [9.133, 6.698, 21.691], [7.395, 9.538, 23.712], [5.549, 4.037, 16.863], [1.902, 10.255, 17.974], [9.449, 5.724, 17.386], [2.14, 5.45, 23.279], [4.719, 5.785, 14.709], [7.386, 2.855, 22.204], [4.593, 5.322, 19.455], [5.78, 7.144, 19.295], [9.138, 5.449, 23.281], [8.264, 2.123, 12.347], [5.756, 6.919, 17.204], [5.644, 0.187, 23.296], [2.144, 1.445, 21.715], [1.503, 3.756, 14.39], [9.141, 9.226, 21.889], [2.144, 0.187, 23.293], [5.427, 1.705, 18.492], [2.06, 1.489, 19.535], [0.929, 5.537, 17.339], [10.544, 0.136, 19.692], [9.004, 2.649, 14.999], [8.851, 0.546, 12.408], [3.734, 7.252, 16.304], [5.895, 4.574, 15.301], [3.713, 7.699, 20.076], [2.594, 0.776, 16.213], [2.52, 5.19, 13.392], [7.766, 0.214, 19.585], [7.458, 5.349, 15.17], [3.476, 0.004, 19.993], [8.644, 3.964, 13.392], [9.261, 9.7, 15.891], [0.737, 9.958, 15.055], [7.182, 8.518, 15.479], [9.716, 2.673, 16.54], [3.974, 9.56, 14.09], [9.696, 1.046, 17.224], [5.582, 9.418, 13.402], [7.471, 5.977, 18.792], [1.461, 1.702, 14.36], [2.22, 7.256, 18.151], [10.326, 5.178, 14.398]]}, "notes_on_the_results": {"known_limit": "Where our DFT code holds a lanthanide's 4f shell in the core, it uses pslibrary's PAW files with an added f projector. That projector was set by agreement with VASP, so a repeat in VASP isn't wholly independent. "}, "run_times": ["melt and quench of 2 cells with the learned potential PET-MAD, 64 runs (166 atoms): 2,345 to 5,804 s each on 4 vCPUs (AMD EPYC, Intel Xeon).", "r²SCAN relaxation in our DFT code, 127 runs (166 atoms): 104 to 1,293 s each on 16 vCPUs (AMD EPYC, Intel Xeon).", "HSE06 single point in our DFT code, 4 runs (166 atoms): 643 to 992 s each on 16 vCPUs (AMD EPYC)."]}